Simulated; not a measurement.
{"formula": "NdVO4", "space_group": "I4_1/amd", "property": "the electronic and static permittivities, Born charges and optical vibrations at Γ", "method": {"name": "the dielectric response, starting from the crystal as relaxed in HSEsol", "program": "our DFT code", "run_in": "HSEsol", "as_run": ["Our DFT code calculated the response to a field and the vibrations at Γ by perturbation theory in HSEsol, for the relaxed crystal. The force constants come from a coarser k-mesh than usual, and are corrected by the change that r²SCAN shows between the two."], "by_quantity": ["birefringence: HSEsol, of the electrons alone, at long wavelengths; in size", "refractive index: HSEsol, of the electrons alone, at long wavelengths"], "in_general": "Perturbation theory gives the electronic permittivity and, except in most magnets, the Born charges. Where it can't take the ground state's functional, another stands in. Harmonic vibrations give the ions' part. Against measurements, r²SCAN's electronic permittivity was typically 5% off (HSE06's 2%), at worst 31% high or 66% low, and the top frequency 3%. Across 120 crystals, r²SCAN's static permittivity was typically 4% off below 20, and 21% above. Our DFT code gives the electrons' response and force constants. A repeat uses VASP. Our own scripts take slopes where runs give only forces or Berry phases, impose symmetry and sum rules, find the modes, and apply Gonze and Lee's formulas.", "caveats": ["Our PAW files hold the 4f electrons of Nd in the core, as those of a trivalent ion, so its 4f moments and levels are left out unless a method treats that shell by name."]}, "notes": ["Our DFT code calculated the response to a field and the vibrations at Γ by perturbation theory in HSEsol, for the relaxed crystal. The force constants come from a coarser k-mesh than usual, and are corrected by the change that r²SCAN shows between the two."], "structure": {"origin_choice": 2, "cell": {"a": 7.297, "c": 6.367}, "sites": [["Nd", "4a", 0, 0.75, 0.125], ["V", "4b", 0, 0.25, 0.375], ["O", "16h", 0, 0.0713, 0.2063]], "relaxed_in": "HSEsol", "starting_structure": "a measured one from the Crystallography Open Database"}, "values": {"electronic_permittivity": 3.75, "static_permittivity": 10.2, "refractive_index": 1.938, "birefringence": 0.191, "lowest_optical_vibration_at_Γ_in_cm⁻¹": 91, "highest_vibration_at_Γ_without_the_longitudinal_shift_in_cm⁻¹": 938, "highest_vibration_at_Γ_with_the_longitudinal_shift_in_cm⁻¹": 994}, "notes_on_the_results": {"notes": ["Electronic permittivity ε∞, with the ions held: 3.50 in the plane of a and b and 4.26 along c, with a mean of 3.75. Well below the gap and above the vibrations, the mean gives a refractive index of 1.938, and the birefringence is 0.191, with the higher index for a field along c.", "Born charges in e, as means over directions: Nd +4.43 (principal values +4.14, +4.14 and +5.01), V +3.99 (principal values +3.48, +3.48 and +5.01), O −2.10 (principal values −4.00, −1.53 and −0.78).", "Static permittivity, with the ions free and the cell held: 8.89 in the plane of a and b and 12.9 along c, with a mean of 10.2. Of the 6.49 that the ions add to the mean, 2.32 comes from the vibration at 236 cm⁻¹ (kinetic energy 46% O, 42% Nd and 12% V), 2.28 from that at 173 cm⁻¹ (38% O, 36% Nd and 26% V) and 0.88 from that at 811 cm⁻¹ (66% O and 34% V). The polar vibrations' mean frequency, weighted by what each adds and taken over inverse squares, is 227 cm⁻¹.", "Optical vibrations at Γ, without the longitudinal shift, run from 91 to 938 cm⁻¹, and number 33. The lowest one's kinetic energy is 100% O, and the highest one's 100% O. With the field that a long polar wave brings, the highest frequency in any direction is 994 cm⁻¹, and that vibration's kinetic energy is 66% O and 34% V."]}, "run_times": {"this_calculation": ["Our DFT code, HSEsol DFPT Γ-point phonons with their ground state (12 atoms, 45 k-points): 7.5 min on 16 vCPUs (AMD EPYC).", "Our DFT code, r²SCAN DFPT Γ-point phonons with their ground state, 2 runs (12 atoms): 34 s (45 k-points) and 65 s (4×4×4 k-mesh) on 16 vCPUs (AMD EPYC).", "Our DFT code, HSEsol single point (12 atoms, 3×3×3 k-mesh): 15 s on 16 vCPUs (Intel Xeon).", "Our DFT code, HSEsol DFPT permittivity and Born charges with their ground state (12 atoms, 3×3×3 k-mesh): 98 s on 16 vCPUs (AMD EPYC).", "Together these used 3.0 vCPU-hours."]}}